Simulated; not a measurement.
{"formula": "AgPF6", "space_group": "Fm-3m", "property": "surface energy and band edges", "of": {"face": "(1 1 0)", "termination": "2 F, with AgPF2 at 1.14 Å beneath it as cut"}, "method": {"name": "r²SCAN on a slab, with HSE06 for the band edges that are marked so", "program": "dft", "known_error": "In our tests on ten faces, ionisation energies were on average 0.4 eV off in HSE06 and 0.8 in r²SCAN, and up to 1.1 and 1.7 too low (MgO), and seven faces' affinities 0.3 and 0.4 eV off on average, and up to 0.9 and 1.2; the surface energy is untested."}, "notes": ["The band edges are the crystal's own, and leave out the face's states in the gap.", "The cut breaks 8.5 Ag–F (2.45 Å) bonds per nm², for the two new faces together.", "The slab is bare and stoichiometric. A learned potential (PET-OMat) chose its cut and starting positions, from which r²SCAN relaxed it, with its middle held. A reconstruction may have been missed.", "The remaining notes are on the crystal's structure and ground state.", "r²SCAN puts Cu's and Ag's filled d levels too high, so such a compound's gap is typically 1 to 2 eV too narrow, and can close."], "caution": "Some of these results are doubtful; see the notes after them.", "structure": {"cell": {"a": 8.142}, "sites": [["Ag", "4a", 0, 0, 0], ["P", "4b", 0.5, 0.5, 0.5], ["F", "24e", 0.3014, 0, 0]], "relaxed_in": "r²SCAN", "starting_structure": "a calculated one from the Materials Project", "slab": {"atoms": 48, "thickness_A": 17.3, "surface_cell": {"a": 5.76, "b": 8.14, "gamma": 90.0}}}, "values": {"surface_energy_J_per_m2": null, "ionisation_energy_eV": 7.73, "electron_affinity_eV": 3.83, "ionisation_energy_hse06_eV": 8.9, "electron_affinity_hse06_eV": 3.43, "gap_at_face_eV": 3.75, "empty_surface_states_below_conduction_bottom_eV": 0.15, "tensile_surface_stress_averaged_over_directions_N_per_m": 0.3, "outer_atoms_move_out_from_slab_middle_A": {"F": -0.03}}, "ground_state": {"method": "r²SCAN", "program": "dft", "energy_above_hull_meV_per_atom": 34, "magnetic_order": "none"}, "notes_on_the_results": {"notes": ["Relaxed in a learned potential, the crystal would itself distort in this face's cell. That may have lowered the surface energy by up to 0.03 J/m², so it isn't given as a value. The slab's free planes may have distorted too, so its other values are less sure.", "The remaining notes are on the crystal's structure and ground state.", "The crystal lies 34 meV per atom above another structure of this formula, one from Alexandria in space group R-3."]}, "run_times": {"this_property": ["The learned potential PET-OMat, first guess at the structure, which DFT may not use (8 atoms): 8 s on 4 vCPUs (Intel Xeon).", "The learned potential PET-OMat, screening and relaxations of candidate slabs, 4 runs (at most 128 atoms): from 2.0 min (1 face) to 8.4 min (9 faces) on 16 vCPUs (AMD EPYC), summing to 19 min.", "r²SCAN relaxation in a fixed cell (48 atoms, 4 k-points, cell with vacuum, 12 steps): 2.7 min on 4 vCPUs (Intel Xeon 6975P-C).", "r²SCAN relaxation in a fixed cell, 4 runs (cell with vacuum): from 13 s (32 atoms, 6 k-points, 4 steps) to 62 s (80 atoms, 4 k-points, 11 steps) on 16 vCPUs, summing to 2.5 min.", "r²SCAN single point, 4 runs (cell with vacuum): from 9 s (48 atoms, 9 k-points) to 36 s (80 atoms, 9 k-points) on 16 vCPUs, summing to 94 s.", "r²SCAN single point, 5 runs: from 7 s (8 atoms, 108 k-points) to 29 s (32 atoms, 12 k-points, cell with vacuum) on 4 vCPUs, summing to 90 s.", "r²SCAN single point with band energies, 2 runs (cell with vacuum): 39 s (48 atoms, 12 k-points, bands at 22 k-points) and 51 s (72 atoms, 9 k-points, bands at 15 k-points) on 16 vCPUs (AMD EPYC).", "r²SCAN single point with band energies (8 atoms, 4×4×4 k-mesh, bands at 1 k-point): 5 s on 4 vCPUs (AMD EPYC).", "HSE06 single point (8 atoms, 4×4×4 k-mesh): 13 s on 16 vCPUs (AMD EPYC).", "HSE06 single point (32 atoms, 6 k-points, cell with vacuum): 29 s on 16 vCPUs (AMD EPYC).", "Together these used 7.1 vCPU-hours.", "These runs were for 3 cuts of its faces together."]}}